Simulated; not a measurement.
{"formula": "Tl5I2Cl3", "space_group": "C2/m", "property": "band gap", "method": {"name": "HSE06, without phonons or spin–orbit coupling, but for the values that name the coupling", "program": "dft", "known_error": "In our tests on ten halides of Tl or Pb, HSE06 without spin–orbit coupling missed the measured gap by 0.3 eV on average, either way."}, "notes": ["The change that spin–orbit coupling makes to the gap is from HSE06 made self-consistent with it.", "In our tests on five halides of Tl or Pb, HSE06's gap with the coupling was 0.4 to 1.0 eV narrower than the measured one.", "Coordinates of k are in the reciprocal axes of the conventional cell."], "values": {"band_gap_eV": 2.71, "gap_type": "direct", "valence_top_at": "zone-boundary point k = (0, 0, 0.5)", "conduction_bottom_at": "zone-boundary point k = (0, 0, 0.5)", "least_direct_gap_eV": 2.71, "band_gap_with_spin_orbit_eV": 2.44, "gap_type_with_spin_orbit": "indirect, but nearly direct", "least_direct_gap_with_spin_orbit_eV": 2.45}, "structure": {"cell": {"a": 16.591, "b": 4.673, "c": 11.465, "beta": 125.59}, "sites": [["Tl", "2a", 0, 0, 0], ["Tl", "4i", 0.0894, 0, 0.4219], ["Tl", "4i", 0.2929, 0, 0.1961], ["I", "4i", 0.3446, 0, 0.7353], ["Cl", "2d", 0, 0.5, 0.5], ["Cl", "4i", 0.1183, 0, 0.8651]], "relaxed_in": "r²SCAN+rVV10", "starting_structure": "a calculated one from the Alexandria database"}, "ground_state": {"method": "r²SCAN+rVV10", "program": "dft", "energy_above_hull_meV_per_atom": 41, "band_gap_eV": 2.35, "band_gap_with_spin_orbit_eV": 2.06, "magnetic_order": "none"}, "run_times": {"this_property": ["HSE06 single point with band energies, 2 runs (10 atoms): 19 s (16 k-points, bands at 2 k-points) and 40 s (30 k-points, bands at 5 k-points) on 16 vCPUs (Intel Xeon).", "HSE06+SOC single point with band energies (10 atoms, 16 k-points, bands at 2 k-points): 59 s on 16 vCPUs (AMD EPYC).", "Together these used 31 vCPU-minutes."]}}